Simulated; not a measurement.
{"reaction": "SnCl3(OtBu) → SnCl3(OH) + Me2C=CH2", "what": "Loss of an alkene from OtBu in (tert-butoxo)trichlorotin, in the gas", "ligands": {"OtBu": "tert-butoxo", "OH": "hydroxo"}, "about": "Each species is calculated as one uncharged molecule in vacuum, in its lowest form found, whatever its form in a real solid, liquid or vapour. Molecules are chosen to fill series, and some have never been made.", "series": ["Loss of an alkene from OtBu in MCl3(OtBu), in the gas", "Loss of an alkene from X in SnCl3X, in the gas", "Loss of an alkene from OtBu in Sn(OtBu)Z3, in the gas"], "method": {"program": "The DFT code, in Gaussian basis sets, with all electrons and scalar relativity (X2C).", "structures": "Shapes, conformers and spins were searched with the learned potential OrbMol-v2. The lowest few of each spin were then relaxed in PBE0-D3(BJ), which also gave the harmonic vibrations. That used x2c-TZVPPall on C and H, and the energies' basis on other atoms.", "energies": "Single points on those structures, each with a search for lower electronic states, in x2c-TZVPPall (quadruple zeta from K on) with added diffuse functions, and with no counterpoise correction. Open shells are unrestricted, and so is a singlet where that lowers it. Each species has the spin that is lowest in ωB97M-V, which is the main method. ωB97M(2) is a double hybrid.", "CCSD(T)": "On restricted Hartree–Fock orbitals, in x2c-TZVPPall, plus MP2's change on going to x2c-QZVPPall with added diffuse functions. Hf to Hg instead have cc-pwCVTZ-PP and cc-pwCVQZ-PP, with core potentials. The valence is correlated, with any shells just under it, and the rest is frozen. It isn't extrapolated to a complete basis.", "thermal_terms": "An ideal gas at 1 bar, of rigid rotors with PBE0-D3(BJ)'s unscaled harmonic vibrations. The entropy of modes under about 100 cm⁻¹ is damped by Grimme's formula. Only one conformer counts, so entropies and free energies of floppy molecules are rough. All the methods share these terms, and the spin–orbit shift.", "charges_and_bond_orders": "Intrinsic charges and spin populations come from the DFT code's own form of intrinsic atomic orbitals, and bond orders are Wiberg–Mayer indices in similar orbitals.", "spin_orbit_coupling": "Its shift is that of self-consistent two-component PBE0, in a triple-zeta basis with spin–orbit core potentials on heavy atoms. A light degenerate radical has its first-order lowering instead, and a free F, Cl or Br atom has its hydride's shift plus that lowering (an atom's from the DFT code's built-in PBE atom)."}, "check_against_measurements": "This kind of step is unchecked, as the check had no such case. On 16 measured enthalpies of reductive elimination (of H2, CH4, SiH4 or a halogen, mostly from groups 13 and 14), ωB97M-V is off by a mean of 11 kJ/mol (3.7%), and passes the marks that were set beforehand.", "check_of_the_search": "Of 139 random reactions that were searched again, with 2.5 times the effort and other random starts, 0 of 263 species and 2 of 32 saddles came out over 4 kJ/mol lower. The largest fall in a barrier was 41 kJ/mol (13%). The reaction enthalpies moved by a mean of 0.1 kJ/mol (0.04%). That leaves out 1 whose repeat hadn't ended.", "products_less_reactants": {"enthalpy_at_298_K_kJ_per_mol": {"ωB97M-V": 68.2, "PBE0-D3(BJ)": 71.8, "r²SCAN-D4": 69.1, "ωB97M(2)": 71.3, "CCSD(T)": 68.3}, "agreement": "The 5 values agree on its sign. They span 4 kJ/mol, or 5% of ωB97M-V's.", "its_parts_kJ_per_mol": {"ωB97M-V electronic energy": 77.8, "spin–orbit shift": 0.0, "PBE0-D3(BJ) zero-point energy": -12.7, "heating to 298 K": 3.1}, "PBE0-D3(BJ)_entropy_at_298_K_J_per_mol_K": 197, "ωB97M-V_Gibbs_energy_at_1_bar_kJ_per_mol": {"298 K": 9, "500 K": -32, "700 K": -73}, "D3(BJ)_dispersion's_part_of_PBE0's_value_kJ_per_mol": 18.3}, "barrier": {"path": "One step, in the reactant's spin, in which a hydrogen moves from the alkyl group's second carbon to the ligand's donor atom, whose bond to that group breaks. No other mechanism was searched, and one may be faster.", "search": "It's the lowest found in 16 tries with the learned potential OrbMol-v2, refined in PBE0-D3(BJ). It was followed downhill to both sides in PBE0-D3(BJ) too.", "check_against_measurements": "This kind of step is unchecked, as the check had no such case. A check on 9 measured activation energies (of β-hydride elimination from alkyls of B, Al and Ga, and of the decay of SiH4, Si2H6 and GeH4) missed its marks, as only 5 gave a saddle in PBE0. With ωB97M-V added for such saddles, 9 of the same cases give one, and ωB97M-V is off by a mean of 10 kJ/mol (6.3%), and most on Si2H6, whose saddle lies under its products. Its changes between like molecules are 83% off, and too few are clear for a verdict.", "from_the_separate_reactants_to_the_saddle_without_tunnelling": {"enthalpy_at_298_K_kJ_per_mol": {"ωB97M-V": 212.0, "PBE0-D3(BJ)": 203.1, "r²SCAN-D4": 186.1, "ωB97M(2)": 211.5, "CCSD(T)": 218.8}, "agreement": "The 5 values agree on its sign. They span 33 kJ/mol, or 15% of ωB97M-V's.", "its_parts_kJ_per_mol": {"ωB97M-V electronic energy": 229.7, "spin–orbit shift": 0.0, "PBE0-D3(BJ) zero-point energy": -19.5, "heating to 298 K": 1.7}, "PBE0-D3(BJ)_entropy_at_298_K_J_per_mol_K": 20, "ωB97M-V_Gibbs_energy_at_1_bar_kJ_per_mol": {"298 K": 206, "500 K": 203, "700 K": 199}, "D3(BJ)_dispersion's_part_of_PBE0's_value_kJ_per_mol": 2.0}, "saddle_in_PBE0-D3(BJ)": {"imaginary_wavenumber_cm⁻¹": 1139, "breaking": [{"bond": "C–H", "length_Å": 1.231, "order": 0.54}, {"bond": "O–C", "length_Å": 2.244, "order": 0.21}], "forming": [{"bond": "O–H", "length_Å": 1.443, "order": 0.23}], "moving_hydrogen's_intrinsic_charge_e": 0.33, "centre's_intrinsic_charge_e": 1.41, "atoms_Å": "Sn 0.000 0.000 0.000; Cl 1.430 -0.173 -1.833; Cl -0.322 2.250 0.420; Cl 1.203 -0.849 1.798; C -2.811 -3.199 -0.225; C -1.835 -3.083 -1.236; C -0.475 -3.620 -1.024; C -2.202 -2.615 -2.589; O -1.537 -1.034 -0.371; H -2.422 -2.075 0.094; H -3.852 -3.119 -0.519; H -2.594 -3.862 0.606; H -0.215 -3.658 0.033; H -0.481 -4.651 -1.403; H 0.278 -3.065 -1.580; H -2.427 -3.511 -3.183; H -3.092 -1.991 -2.569; H -1.382 -2.087 -3.070"}}, "rates": {"method": "Transition-state theory for this one path, with no tunnelling or recrossing. It's capped where the step or its reverse would outrun the collisions of hard spheres 5 Å across. It's the forward rate alone, in the high-pressure limit, so a small molecule at a reactor's pressure can be far slower, and a surface far faster. The rates aren't checked against measurements, and an error of 10 kJ/mol changes one 8-fold at 300 °C. The methods share their entropies, whose error can be tenfold too, and isn't in the spread.", "200 °C": {"log10_of_the_rate_per_s": {"ωB97M-V": -9.4, "PBE0-D3(BJ)": -8.4, "r²SCAN-D4": -6.6, "ωB97M(2)": -9.4, "CCSD(T)": -10.2}, "spread_across_methods_in_powers_of_ten": 3.6, "in_ωB97M-V": {"set_by": "the saddle", "ΔH_kJ_per_mol": 212, "log10_of_the_prefactor_of_exp(−ΔH/RT)_per_s": 14.0}}, "300 °C": {"log10_of_the_rate_per_s": {"ωB97M-V": -5.3, "PBE0-D3(BJ)": -4.5, "r²SCAN-D4": -2.9, "ωB97M(2)": -5.2, "CCSD(T)": -5.9}, "spread_across_methods_in_powers_of_ten": 3.0, "in_ωB97M-V": {"set_by": "the saddle", "ΔH_kJ_per_mol": 213, "log10_of_the_prefactor_of_exp(−ΔH/RT)_per_s": 14.1}}, "400 °C": {"log10_of_the_rate_per_s": {"ωB97M-V": -2.4, "PBE0-D3(BJ)": -1.7, "r²SCAN-D4": -0.3, "ωB97M(2)": -2.3, "CCSD(T)": -2.9}, "spread_across_methods_in_powers_of_ten": 2.5, "in_ωB97M-V": {"set_by": "the saddle", "ΔH_kJ_per_mol": 213, "log10_of_the_prefactor_of_exp(−ΔH/RT)_per_s": 14.1}}}, "species": [{"species": "SnCl3(OtBu)", "name": "(tert-butoxo)trichlorotin", "formula": "C4H9Cl3OSn", "spin": "singlet", "starts_relaxed": {"by the learned potential": 24, "by DFT, until clearly higher": 3}, "in_PBE0-D3(BJ)": {"bonds_to_the_centre": [{"ligand": "Cl", "count": 2, "distances_Å": {"Sn–Cl": 2.302}, "bond_order": 0.83, "relaxed_force_constant_N_per_m": 236, "ligand's_intrinsic_charge_e": -0.35}, {"ligand": "Cl", "count": 1, "distances_Å": {"Sn–Cl": 2.29}, "bond_order": 0.87, "relaxed_force_constant_N_per_m": 249, "ligand's_intrinsic_charge_e": -0.33}, {"ligand": "OtBu", "count": 1, "distances_Å": {"Sn–O": 1.927}, "bond_order": 0.78, "relaxed_force_constant_N_per_m": 351, "ligand's_intrinsic_charge_e": -0.39}], "angles_degrees": {"Cl–Sn–Cl": [108, 109], "Cl–Sn–O": [105, 112, 114]}, "centre's_charge_e": {"intrinsic": 1.43, "Bader": 2.17}, "dipole_moment_D": 2.66, "highest_filled_level_eV": -8.51, "orbital_gap_eV": 5.91, "zero_point_energy_kJ_per_mol": 339.5, "entropy_at_298_K_J_per_mol_K": 486, "strongest_harmonic_infrared_bands_[cm⁻¹,km/mol]": [[388, 76], [399, 68], [966, 152], [1207, 136], [3143, 56]], "atoms_Å": "Sn 0.000 0.000 0.000; Cl 2.037 -0.213 -1.052; Cl -0.454 2.229 0.266; Cl 0.172 -0.988 2.077; C -2.683 -2.491 -0.090; C -1.777 -2.075 -1.238; C -0.524 -2.932 -1.282; C -2.517 -2.146 -2.564; O -1.440 -0.685 -1.082; H -3.559 -1.843 -0.051; H -3.018 -3.521 -0.219; H -2.158 -2.423 0.864; H 0.012 -2.898 -0.327; H -0.777 -3.977 -1.465; H 0.147 -2.597 -2.075; H -2.852 -3.167 -2.759; H -3.389 -1.492 -2.543; H -1.866 -1.829 -3.379"}}, {"species": "SnCl3(OH)", "name": "trichloro(hydroxo)tin", "formula": "HCl3OSn", "spin": "singlet", "starts_relaxed": {"by the learned potential": 24, "by DFT, until clearly higher": 4}, "in_PBE0-D3(BJ)": {"bonds_to_the_centre": [{"ligand": "Cl", "count": 3, "distances_Å": {"Sn–Cl": 2.291}, "bond_order": 0.85, "relaxed_force_constant_N_per_m": 212, "ligand's_intrinsic_charge_e": -0.34}, {"ligand": "OH", "count": 1, "distances_Å": {"Sn–O": 1.935}, "bond_order": 0.76, "relaxed_force_constant_N_per_m": 361, "ligand's_intrinsic_charge_e": -0.44}], "angles_degrees": {"Cl–Sn–Cl": [109, 110, 111], "Cl–Sn–O": [109, 110]}, "centre's_charge_e": {"intrinsic": 1.46, "Bader": 2.18}, "dipole_moment_D": 1.3, "highest_filled_level_eV": -9.65, "orbital_gap_eV": 6.81, "zero_point_energy_kJ_per_mol": 43.5, "entropy_at_298_K_J_per_mol_K": 394, "strongest_harmonic_infrared_bands_[cm⁻¹,km/mol]": [[120, 42], [402, 148], [656, 78], [885, 79], [3885, 104]], "atoms_Å": "Sn 0.000 0.000 0.000; Cl 0.208 -1.450 -1.761; Cl -0.083 2.139 -0.809; Cl -1.902 -0.489 1.197; O 1.534 -0.162 1.168; H 1.301 -0.524 2.027"}}, {"species": "Me2C=CH2", "name": "isobutene", "formula": "C4H8", "smiles": "C=C(C)C", "spin": "singlet"}], "run_times": ["search over shapes, conformers and spins, with the learned potential OrbMol-v2, 3 runs (6 to 18 atoms): 18 to 108 s each on 4 vCPUs (AMD EPYC, Intel Xeon).", "PBE0-D3(BJ) relaxations and vibrations, in the DFT code (18 atoms): 490 s on 8 vCPUs (AMD EPYC).", "single points in four functionals, with PBE0's charges and bond orders, in the DFT code, 2 runs (18 atoms): 174 to 207 s each on 8 vCPUs (AMD EPYC).", "PBE0-D3(BJ) relaxations and vibrations, in the DFT code, 2 runs (6 to 12 atoms): 16 to 363 s each on 4 vCPUs (AMD EPYC).", "single points in four functionals, with PBE0's charges and bond orders, in the DFT code, 2 runs (6 to 12 atoms): 53 to 75 s each on 4 vCPUs (AMD EPYC).", "PBE0 single points without and with spin–orbit coupling, in the DFT code, 2 runs (18 atoms): 23 to 24 s each on 8 vCPUs (AMD EPYC).", "CCSD(T) in a triple-zeta basis, and MP2 in a quadruple-zeta one, in the DFT code, 2 runs (18 atoms): 473 to 671 s each on 32 vCPUs (AMD EPYC, Intel Xeon).", "PBE0 single points without and with spin–orbit coupling, in the DFT code, 2 runs (6 to 12 atoms): 4 to 10 s each on 4 vCPUs (AMD EPYC).", "CCSD(T) in a triple-zeta basis, and MP2 in a quadruple-zeta one, in the DFT code, 2 runs (6 to 12 atoms): 16 to 40 s each on 8 vCPUs (AMD EPYC).", "search for the saddle point, with the learned potential OrbMol-v2 (18 atoms): 200 s on 4 vCPUs (AMD EPYC).", "PBE0-D3(BJ) saddle search and vibrations, in the DFT code (18 atoms): 1,000 s on 8 vCPUs (AMD EPYC)."]}